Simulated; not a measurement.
{"formula": "CrTi2V3(PO4)6", "space_group": "P1", "property": "refractive index and optical absorption", "method": {"name": "r²SCAN+U by independent particles, moved to HSE06's gap, without excitons, local fields, phonons or spin–orbit coupling", "program": "dft", "known_error": "We have no test on magnets, and in our tests on 54 other crystals with direct gaps over 1.2 eV, it missed the refractive index measured below the gap by 3% on average."}, "notes": ["In a magnet one shift for all transitions is crude, and those within an ion's own shell, which colour many such crystals, are missing.", "The onsets share the error of HSE06's gap. In our tests on 44 magnetic insulators of 3d metals, HSE06 missed the measured gap, mostly an edge of absorption, by 0.7 eV on average, and was usually too wide.", "Coordinates of k are in the reciprocal axes of the conventional cell.", "The remaining notes are on the crystal's structure and ground state.", "In our tests on oxides, the gap in r²SCAN with a U missed measured ones by 0.5 eV on average, and was about as often too wide as too narrow.", "r²SCAN+U can choose the wrong magnetic order, or give one to a crystal that really has none.", "With a U, an order of the d orbitals can distort a crystal far more than it really does."], "caution": "The crystal's structure or ground state is in some doubt; see the notes after the results.", "structure": {"cell": {"a": 8.3, "b": 8.392, "c": 8.404, "alpha": 61.38, "beta": 61.97, "gamma": 61.95}, "sites": [["Cr", "1a", 0, 0, 0], ["Ti", "1a", 0.143, 0.1395, 0.1425], ["Ti", "1a", 0.6412, 0.6404, 0.6409], ["V", "1a", 0.2849, 0.2806, 0.2812], ["V", "1a", 0.4969, 0.5001, 0.5011], ["V", "1a", 0.7845, 0.7803, 0.7816], ["P", "1a", 0.0976, 0.683, 0.3884], ["P", "1a", 0.1831, 0.6021, 0.8927], ["P", "1a", 0.3898, 0.0971, 0.6858], ["P", "1a", 0.6012, 0.8882, 0.1818], ["P", "1a", 0.6855, 0.3887, 0.0993], ["P", "1a", 0.8906, 0.1829, 0.6003], ["O", "1a", 0.0334, 0.6392, 0.8145], ["O", "1a", 0.0459, 0.2, 0.3974], ["O", "1a", 0.0823, 0.8867, 0.2336], ["O", "1a", 0.141, 0.5301, 0.3171], ["O", "1a", 0.1415, 0.7561, 0.9624], ["O", "1a", 0.1962, 0.3991, 0.0487], ["O", "1a", 0.2357, 0.0776, 0.8891], ["O", "1a", 0.249, 0.646, 0.4648], ["O", "1a", 0.3192, 0.1372, 0.5306], ["O", "1a", 0.3888, 0.5841, 0.7411], ["O", "1a", 0.3946, 0.0413, 0.1975], ["O", "1a", 0.4596, 0.252, 0.6492], ["O", "1a", 0.5337, 0.313, 0.1363], ["O", "1a", 0.5448, 0.8946, 0.7029], ["O", "1a", 0.5825, 0.7336, 0.3861], ["O", "1a", 0.6423, 0.8153, 0.0309], ["O", "1a", 0.6454, 0.4563, 0.2538], ["O", "1a", 0.6995, 0.5455, 0.8971], ["O", "1a", 0.7366, 0.3865, 0.5805], ["O", "1a", 0.7531, 0.9618, 0.1461], ["O", "1a", 0.8183, 0.0296, 0.6379], ["O", "1a", 0.8915, 0.2352, 0.0801], ["O", "1a", 0.8926, 0.6984, 0.5416], ["O", "1a", 0.9616, 0.1438, 0.7546]], "relaxed_in": "r²SCAN+U (U = 1 eV on Cr, 1.4 eV on Ti and 1 eV on V)", "starting_structure": "a calculated one from the Materials Project"}, "values": {"refractive_index_at_long_wavelengths": 1.79, "electronic_permittivity": 3.2, "refractive_index_at_589_nm": 1.83, "refractive_index_at_589_nm_by_polarisation": {"at 48° from c": 1.79, "at 48° from b": 1.8, "at 25° from a": 1.88}, "birefringence_at_long_wavelengths": 0.086, "birefringence_at_589_nm": 0.091, "abbe_number": 25, "onset_of_direct_absorption_at_1_per_μm_eV": 2.92, "onset_above_band_gap_eV": 0.02, "onset_of_direct_absorption_at_10_per_μm_eV": 5.03, "direct_absorption_at_589_nm_per_μm": 0, "efficiency_of_an_ideal_solar_cell_0.5_μm_thick_by_direct_absorption_percent": 3.9}, "ground_state": {"method": "r²SCAN+U", "program": "dft", "energy_above_hull_meV_per_atom": 49, "magnetic_order": "ferrimagnetic", "kind_of_order_is_decided_in_this_method": false}, "notes_on_the_results": {"notes": ["Every transition is moved up by 1.45 eV, which makes the least direct gap 2.92 eV, as in HSE06. That is also its band gap, to within 0.02 eV.", "The transition across r²SCAN+U's least direct gap, at the zone-boundary point k = (0, 0.5, 0), is forbidden or nearly so: its Kane energy 2|p|²/m is under 0.01 eV. No transition at that point up to 3.0 eV higher has a mean Kane energy of 1 eV.", "Some polarisation reaches 1 per μm at 2.92 eV, and each has done so by 3.30 eV. But they don't all reach it at once until 4.14 eV.", "Up to 10 eV, the mean ε₂, smoothed by 0.1 eV, has peaks of 1.6 at 5.2 eV, 2.3 at 7.7 eV, 2.4 at 8.4 eV and 2.4 at 9.2 eV.", "Sunlight (AM1.5G) offers 2.4 mA/cm² above the band gap of 2.90 eV, of which a film 500 nm thick on a mirror, with no reflection at its front, absorbs 1.6. With only the radiative loss of a perfect absorber with that gap, a film's efficiency would be 3.9%.", "The remaining notes are on the crystal's structure and ground state.", "The crystal's relaxation began in space group R3 with 36 atoms in the primitive cell, and didn't keep that symmetry.", "The magnetic order is undecided, since the lowest states are too close to rank with confidence."]}, "run_times": {"this_property": ["HSE06 single point with band energies (36 atoms, 3×3×3 k-mesh, bands at 8 k-points, spin-polarised): 3.0 min on 32 vCPUs (AMD EPYC).", "r²SCAN+U single point with independent-particle optics (36 atoms, 180 k-points, 45-point k-mesh for the optics, 254 bands, k·p interpolation between the k-points, spin-polarised): 5.8 min on 16 vCPUs (AMD EPYC).", "r²SCAN+U single point with independent-particle optics (36 atoms, 180 k-points, 1 k-point for the optics, 75 empty bands, spin-polarised): 11 min on 16 vCPUs (AMD EPYC).", "Together these used 6.2 vCPU-hours."]}}